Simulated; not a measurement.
{"formula": "Ca4Bi2Sb", "space_group": "I-42d", "property": "electric field gradients and quadrupole couplings", "method": {"name": "r²SCAN+rVV10", "program": "dft", "known_error": "In our tests on 74 crystals, 83 quadrupole couplings of various elements lay typically 10% from the measured ones, and within 25% four times in five, though small ones can be far off."}, "notes": ["The gradients are for atoms at rest. Vzz is the tensor's principal value of largest size. A coupling is the size of eQVzz/h, for the isotope's tabulated quadrupole moment Q (Stone, IAEA, INDC(NDS)-0833, 2021, and for Bi arXiv:2503.19488). The gradients are calculated with harder PAW data than usual, which can change the gradients at elements other than Bi by about a tenth.", "Spin–orbit coupling is left out, which can move the gradients at and beside Bi and Sb. In our tests it moved some heavy elements' by next to nothing, and Bi's in Bi₂Se₃ by over half."], "caution": "Some of these results are doubtful; see the notes after them.", "values": {"sites": {"Ca": {"Vzz_1e21_V_per_m2": -0.61, "asymmetry": 0.51, "isotope": "43Ca", "quadrupole_coupling_size_MHz": 0.598, "highest_NQR_line_MHz": 0.125}, "Bi": {"Vzz_1e21_V_per_m2": -16.8, "asymmetry": 0.38, "Vzz_axis": "at 24° to its shortest bond (to Ca)", "isotope": "209Bi", "quadrupole_coupling_size_MHz": 172, "highest_NQR_line_MHz": 28.3}, "Sb": {"Vzz_1e21_V_per_m2": 5.2, "asymmetry": 0.0, "isotope": "121Sb", "quadrupole_coupling_size_MHz": 68.2, "highest_NQR_line_MHz": 20.5}}}, "structure": {"cell": {"a": 9.513, "c": 9.586}, "sites": [["Ca", "16e", 0.0729, 0.1778, 0.2973], ["Bi", "8d", 0.379, 0.25, 0.125], ["Sb", "4a", 0, 0, 0]], "relaxed_in": "r²SCAN+rVV10", "starting_structure": "a guess, made by putting other elements into another crystal's structure, and relaxing or resizing it with learned potentials"}, "ground_state": {"method": "r²SCAN+rVV10", "program": "dft", "energy_above_hull_meV_per_atom": 11, "magnetic_order": "none"}, "notes_on_the_results": {"notes": ["By Löwdin's projections, Bi's p orbital along the axis of Vzz holds 1.40 electrons, and the two across it 1.35 each on average. These counts move charge from anions to cations, so they compare only between sites with like neighbours, and to about 0.03 electron. In our tests an imbalance of under 0.2 electron followed the gradient poorly.", "At Ca and Sb, a coarser mesh of k-points may change the gradient by up to a quarter, or by 0.04 × 10²¹ V/m² where it is small.", "The remaining notes are on the crystal's structure and ground state.", "Spin–orbit coupling takes the ground state's density of states at the Fermi level from 0.68 to 0.43 per eV per atom. So large a change may come from a sharp peak, and is then unreliable."]}, "run_times": {"this_property": ["r²SCAN+rVV10 single point with electric field gradients, 2 runs (14 atoms, 800 eV cutoff): 41 s (6×6×6 k-mesh) and 78 s (8×8×8 k-mesh) on 16 vCPUs (AMD EPYC).", "r²SCAN+rVV10 single point (14 atoms, 6×6×6 k-mesh): 24 s on 16 vCPUs (AMD EPYC).", "Together these used 38 vCPU-minutes."]}}